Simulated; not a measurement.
{"formula": "TlAgTe2", "space_group": "I-4m2", "property": "relaxed structure and ground state", "method": {"name": "OFR2", "program": "VASP 6.6.1", "in_general": "The crystal is relaxed with density functional theory in VASP, a plane-wave PAW code, using OFR2, a meta-GGA functional that takes the density's Laplacian in place of the orbitals' kinetic energy, with spin. DFT starts from a learned potential's guess (PET-MAD or PET-OMat) where that lies near the starting structure, and from the starting structure too where the guess goes far. A few collinear magnetic orders are tried wherever a moment survives, and the relaxation keeps the starting symmetry unless such an order lowers it. All this is at 0 K, for perfectly ordered crystals, without zero-point energy, spin–orbit coupling, a Hubbard U or long-range dispersion forces. VASP gives the energies, forces and stresses, and our own optimiser moves the atoms and the cell, with the stress corrected for the finite cutoff. In our tests 14 of 17 magnets with up to four atoms gave a result, for 4 to 38 core-hours each, and most larger ones hadn't after three hours on 16 CPUs. Its stress missed its energy's slope by enough to move the volumes of elemental H, Mn and Fe by 4 to 5%, and its forces on Zr were noisy by up to 0.08 eV/Å. Two elements that it doesn't take here converged in it to energies that seem too low by over 0.1 eV per atom, and a compound could do the same.", "caveats": ["In our tests this functional took one or more elements, which it isn't run on, to energies that seem too low by over 0.1 eV per atom. A compound could do the same."]}, "caution": "Some of these results are doubtful; see the notes after them.", "structure": {"cell": {"a": 3.516, "c": 18.529}, "sites": [["Tl", "2a", 0, 0, 0], ["Ag", "2c", 0, 0.5, 0.25], ["Te", "4e", 0, 0, 0.3655]], "relaxed_in": "OFR2", "starting_structure": "a calculated one from the Materials Project", "before_relaxation": {"space_group": "I-4m2", "cell": {"a": 3.569, "c": 19.01}, "sites": [["Tl", "2a", 0, 0, 0], ["Ag", "2c", 0, 0.5, 0.25], ["Te", "4e", 0, 0, 0.3653]]}}, "values": {"volume_Å3_per_atom": 28.64, "density_g_per_cm3": 8.23, "formation_energy_eV_per_atom": -0.033, "band_gap_eV": 0.0, "magnetic_order": "none"}, "notes_on_the_results": {"notes": ["Relaxed TlAgTe₂: space group I-4m2, 4 atoms in the primitive cell, 28.64 Å³ per atom, 8.23 g/cm³", "Neighbours: Tl has 4 Tl at 3.52 Å and 8 Te at 3.52 Å [distorted TlTe₈ cube]. Ag has 4 Te at 2.77 Å and 4 Ag at 3.52 Å. Te has 2 Ag at 2.77 Å (79° apart) and 4 Tl at 3.52 Å.", "Formation energy: −0.033 eV per atom, from hcp Tl (space group P6_3/mmc), fcc Ag (space group Fm-3m) and trigonal Te (space group P3_121).", "Magnetism: no moments. No lower state came from starting with parallel spins.", "Band gap (OFR2): none, so it is a metal. The density of states at the Fermi level, averaged over about 0.1 eV, is 0.41 per eV per atom."], "on_the_method": {"caveats": ["This structure dates from 1964 and is doubtful: its published cell changes greatly when it is relaxed."]}}, "run_times": {"this_calculation": ["The learned potential PET-MAD, first guess at the structure, which DFT may not use (4 atoms): 10 s on 4 vCPUs (AMD EPYC).", "VASP, OFR2 single point, 3 runs (4 atoms, light settings): from 51 s (243 k-points) to 1.9 min (243 k-points, spin-polarised) on 4 vCPUs (AMD EPYC), summing to 3.7 min.", "The learned potential PET-OMat, finite-difference Hessian to precondition DFT's relaxation, 2 runs (4 atoms): 7 to 8 s each on 4 vCPUs (AMD EPYC).", "VASP, OFR2 relaxation, 2 runs (4 atoms): 2.7 min (243 k-points, 5 steps) and 3.7 min (1,125 k-points, 3 steps) on 16 vCPUs (AMD EPYC).", "VASP, OFR2 single point with band energies (4 atoms, 512 k-points, bands at 127 k-points): 1.9 min on 16 vCPUs (AMD EPYC).", "Together these used 2.5 vCPU-hours."]}}